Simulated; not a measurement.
{"formula": "NiPd6Pt", "space_group": "P4/mmm", "property": "a calculation that gave no result", "of": {"calculation": "magnetocrystalline anisotropy", "settings": {"functional": "r2SCAN", "self-consistent": false}}, "method": {"name": "magnetocrystalline anisotropy, for the crystal as relaxed in r²SCAN", "program": "dft"}, "notes": ["The remaining notes are on the crystal's structure and ground state.", "r²SCAN can give a metal moments that are too large, or that the real one lacks, and can choose the wrong order."], "structure": {"cell": {"a": 3.874, "c": 7.746}, "sites": [["Ni", "1a", 0, 0, 0], ["Pd", "1c", 0.5, 0.5, 0], ["Pd", "1d", 0.5, 0.5, 0.5], ["Pd", "4i", 0, 0.5, 0.2416], ["Pt", "1b", 0, 0, 0.5]], "relaxed_in": "r²SCAN", "starting_structure": "a calculated one from the Alexandria database"}, "ground_state": {"method": "r²SCAN", "program": "dft", "energy_above_hull_meV_per_atom": 37, "magnetic_order": "ferromagnetic"}, "notes_on_the_results": {"notes": ["The anisotropy is not settled, since the finest k-mesh gives K = 1.03 MJ/m³, but only to within about 0.44. Spin–orbit coupling is added to the collinear state by second variation. In r²SCAN the spin moments within atomic spheres are Ni 1.16, Pd1 0.43, Pd2 0.31, Pd3 0.40, Pt 0.36 μB. The net spin moment gives μ₀M = 0.37 T. The magnetic atoms are taken to be those of Ni. The finest k-mesh has 11,664 points, with 74 empty bands and a smearing of 0.1 eV."]}, "run_times": {"this_calculation": ["r²SCAN single point with force-theorem magnetic anisotropy (8 atoms, 432 k-points, spin-polarised): 1.7 min on 4 vCPUs (AMD EPYC).", "r²SCAN single point with force-theorem magnetic anisotropy, 2 runs (8 atoms, 432 k-points, spin-polarised): 76 s (3,456-point k-mesh for the non-self-consistent bands) and 3.7 min (11,664-point k-mesh for the non-self-consistent bands) on 16 vCPUs (AMD EPYC).", "pymatgen, Ewald sums of magnetic dipoles: 1 s on 4 vCPUs (AMD EPYC).", "Together these used 86 vCPU-minutes."]}}